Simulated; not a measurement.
{"material": "amorphous Co₇₉B₁₁Si₁₀", "nominal_atomic_percent": {"B": 11.0, "Co": 79.0, "Si": 10.0}, "how_its_cells_were_made": "The learned potential PET-OMat-S 1.0 cooled 4 melts of about 100 atoms (starting temperature 2500 to 2700 K) at 68 to 74 K/ps, with its pressure corrected to DFT's, to 45% of their starting temperature, and then to 300 K in a few ps. VASP, in r²SCAN at one k-point, with collinear spin from a ferromagnetic start, then relaxed each glass's atoms and volume at 0 K. So fast a quench leaves more disorder than a real glass has, and the composition may really crystallise or unmix.", "cell": "Number 1 of 4. One cell's values scatter about the glass's.", "atoms_in_the_cell": {"B": 11, "Co": 79, "Si": 10}, "structure": {"method": "A learned potential's quench, relaxed in r²SCAN by VASP.", "cubic_cell_side_angstrom": 10.096, "positions_angstrom": {"B": [[6.58, 3.97, 8.76], [8.13, 4.36, 5.56], [9.57, 8.65, 1.02], [1.75, 8.87, 8.26], [2.26, 10.02, 1.17], [9.64, 0.82, 8.93], [1.43, 4.0, 0.33], [2.4, 1.11, 6.2], [0.55, 0.72, 6.14], [0.29, 3.67, 7.53], [3.91, 5.36, 1.59]], "Co": [[5.59, 1.12, 6.92], [3.06, 9.51, 3.1], [3.44, 7.55, 7.48], [4.78, 1.27, 3.17], [8.89, 2.18, 1.96], [5.45, 8.9, 3.26], [8.19, 8.03, 9.64], [5.69, 4.52, 0.4], [1.05, 7.03, 7.42], [6.06, 4.05, 6.78], [5.76, 8.46, 0.66], [4.46, 6.51, 9.92], [5.58, 6.25, 2.32], [1.17, 2.7, 6.01], [7.24, 2.11, 8.15], [9.76, 9.45, 4.98], [3.65, 2.67, 6.79], [4.11, 4.86, 5.33], [1.61, 0.7, 4.38], [3.06, 8.57, 9.8], [9.79, 9.21, 7.64], [4.31, 4.88, 8.13], [8.72, 0.32, 0.53], [3.11, 1.23, 9.69], [2.77, 1.71, 2.14], [2.04, 6.61, 5.47], [6.94, 2.43, 3.17], [2.17, 4.78, 6.99], [10.02, 5.04, 5.95], [9.47, 2.81, 9.4], [4.29, 10.08, 1.25], [3.41, 3.82, 0.36], [0.86, 9.74, 9.93], [9.35, 6.51, 1.26], [1.47, 8.22, 4.03], [7.89, 0.19, 6.32], [8.4, 4.17, 7.55], [1.42, 8.09, 1.69], [3.14, 6.12, 3.34], [0.54, 7.46, 9.61], [0.98, 1.96, 0.67], [9.35, 1.83, 7.19], [1.99, 5.93, 0.99], [2.15, 4.07, 2.38], [7.54, 8.13, 7.19], [7.51, 6.13, 6.02], [8.07, 6.2, 3.62], [1.88, 9.14, 6.24], [7.47, 2.51, 5.67], [9.62, 7.29, 5.6], [3.76, 8.02, 4.92], [0.55, 5.92, 3.37], [8.2, 4.74, 9.9], [9.92, 4.25, 1.5], [5.56, 8.89, 6.11], [5.7, 6.8, 4.49], [1.4, 0.98, 7.98], [6.59, 0.51, 1.66], [9.31, 1.63, 4.58], [8.29, 0.06, 3.18], [7.48, 4.47, 2.04], [0.35, 5.04, 9.08], [7.59, 8.25, 2.03], [2.01, 3.15, 8.64], [5.53, 8.37, 8.47], [0.49, 0.16, 2.35], [6.52, 4.55, 4.3], [3.07, 2.62, 4.37], [7.5, 8.38, 4.68], [3.67, 10.01, 7.7], [6.45, 0.53, 4.59], [3.98, 0.39, 5.22], [6.65, 6.0, 8.47], [9.05, 3.91, 3.86], [5.46, 0.49, 9.36], [8.99, 6.53, 7.98], [4.66, 3.87, 2.78], [7.15, 2.5, 0.33], [4.92, 2.72, 8.82]], "Si": [[5.29, 6.48, 6.69], [7.53, 9.97, 8.65], [9.52, 8.0, 3.16], [0.81, 2.5, 3.19], [5.22, 2.69, 4.98], [4.95, 2.24, 1.05], [2.46, 5.99, 8.92], [3.81, 7.7, 1.8], [7.0, 6.46, 0.65], [1.82, 4.48, 4.65]]}}, "density": {"method": "The volume that VASP's r²SCAN gave after the learned potential's quench.", "known_error": "Against 31 measured amorphous metals it was 3% high on average, and its root-mean-square error in a change was 9%.", "g_per_cm3": 8.16}}